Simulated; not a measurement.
{"formula": "Ta2O5", "space_group": "C2/c", "property": "point defect", "of": {"defect": "V on Ta's site"}, "method": {"name": "r²SCAN supercell at one k-point, searched from several starting structures in PBEsol, corrected for its size, and set against HSE06's band edges", "program": "VASP 6.6.1, with our DFT code for the band edges and the permittivity, and pydefect 0.10.1 for the correction", "known_error": "Twenty-nine levels of Ti to Cu, nearly all in tetrahedral semiconductors, were 0.2 eV from measured ones on average, but both in gaps of over 3.5 eV were 0.8 too high; formation energies were 0.5 eV off for Schottky and Frenkel pairs, nearly all in halides, and a like calculation of neutral oxygen vacancies was 0.8 eV off. This method failed a later check on 3d metals on a host atom's site, though it would have passed without the cases in Ge. It missed 8 of 35 measured levels, and we allowed at most a fifth. With each missed one put at a band edge, it was off by 19% of the gap on average, and a guess of mid-gap by 23%. That leaves out 10 more, which it hadn't been run for. Of the 19 in hosts other than Ge it missed 1, and was off by 10%, against that guess's 24%."}, "notes": ["Charges from +4 to −4 were calculated, in a supercell of 70 atoms whose images lie 9.7 Å apart. There, at one mean-value k-point, away from Γ, VASP relaxed 102 defect structures with PBEsol, and then, with r²SCAN, the best at each charge that the defect held. A relaxation stops, often at its first step in the second functional, once it is predicted to gain under 4 meV more in the first or 8 meV in the second, and that gain is counted. One that runs out of steps may have up to 50 meV left. The size correction (after Kumagai and Oba) uses a static permittivity of 20 to 47 by axis.", "Where V has a partly filled d or f shell, its levels are less sure, since r²SCAN misplaces such a shell.", "An electron that might trap itself beside it wasn't sought. This V has no valence electron left to give once the defect's charge is 0, so at +2 the further holes are on the host's atoms. Only the nearest neighbours are listed, so longer bonds may be left out. In such a compound of Ta, HSE06's gap may be too wide as well as too narrow, and the levels' depths err with it. The edges' error also passes into the formation energies of charged states, and of those with a shallow or localised carrier.", "The remaining notes are on the crystal's structure and ground state.", "In a wide-gap oxide of Ti, V, Nb, Ta, Mo or W, the gap in r²SCAN is typically 0 to 15% below the measured edge of absorption, by our tests."], "caution": "Some of these results are doubtful; see the notes after them.", "structure": {"cell": {"a": 12.82, "b": 4.867, "c": 5.534, "beta": 103.83}, "sites": [["Ta", "8f", 0.1403, 0.2463, 0.2653], ["O", "4e", 0, 0.1032, 0.25], ["O", "8f", 0.1103, 0.4452, 0.975], ["O", "8f", 0.2049, 0.0707, 0.6276]], "relaxed_in": "r²SCAN", "starting_structure": "a calculated one from the Open Quantum Materials Database"}, "values": {"host_band_gap_eV": 4.69, "stable_charges": [0, -1, -2, -3], "further_charges_may_be_stable": true, "transition_levels": [{"charges": "0/-1", "above_valence_band_eV": 2.7, "below_conduction_band_eV": 1.99}, {"charges": "-1/-2", "above_valence_band_eV": 3.39, "below_conduction_band_eV": 1.3}, {"charges": "-2/-3", "above_valence_band_eV": 4.18, "below_conduction_band_eV": 0.51}], "formation_energy_with_fermi_level_at_valence_band_top_eV": {"0": 1.36, "-1": 4.06, "-2": 7.45, "-3": 11.63}, "formation_energy_with_fermi_level_in_mid_gap_eV": 1.36, "growth_for_these_energies": {"favours_the_defect": "most", "chemical_potentials_from_elements_at_0_K_eV": {"V": -2.95, "Ta": -4.32}, "in_equilibrium_with": ["solid Ta₉VO₂₅ from the Materials Project"]}, "unpaired_electrons": {"0": 0, "-1": 1, "-2": 2, "-3": 3}, "capture_of_a_carrier": {"charge_before": -1, "captures": "hole", "zero_phonon_line_eV": 2.7, "relaxation_energy_eV": 0.76, "mean_phonon_energy_meV": 84, "huang_rhys_factor": 9.1, "classical_barrier_to_nonradiative_capture_eV": 1.23, "emission_peak_if_radiative_eV": 1.94, "emission_width_at_300_K_eV": 0.62}}, "ground_state": {"method": "r²SCAN", "program": "our DFT code", "energy_above_hull_meV_per_atom": 0, "magnetic_order": "none"}, "notes_on_the_results": {"notes": ["Aligned by the mean electrostatic potential, HSE06's valence-band top lies 0.72 eV below r²SCAN's, and its conduction-band bottom 0.33 eV above r²SCAN's, whose gap is 3.64 eV with the supercell's settings. These values leave out spin–orbit coupling, which narrows the ground state's gap by 0.04 eV. Unless it is said below, a deep level stays put while those edges move, so its depth changes by that edge's shift.", "With r²SCAN, VASP also ran the states that are stable or nearly so in a larger supercell, of 168 atoms whose images lie 12.8 Å apart, but not every run there finished and came to rest. So they all keep the first cell's energies.", "At a charge of 0, it has 6 O at 1.67 to 2.20 Å, where Ta had 6 O at 1.84 to 2.15 Å. At a charge of −1, with one unpaired electron and 83% of the atoms' spin on one V, it has 6 O at 1.69 to 2.17 Å, where Ta had 6 O at 1.84 to 2.15 Å. At a charge of +2, it has 6 O at 1.67 to 2.32 Å, where Ta had 6 O at 1.84 to 2.15 Å, and one O atom has moved 0.7 Å off its site, and two O have formed a bond of 1.49 Å. At a charge of −2, with two unpaired electrons and 86% of the atoms' spin on one V, it has 6 O at 1.85 to 2.13 Å, where Ta had 6 O at 1.84 to 2.15 Å. At a charge of −3, with three unpaired electrons and 76% of the atoms' spin on one V, it has 6 O at 1.96 to 2.14 Å, where Ta had 6 O at 1.84 to 2.15 Å.", "At a charge of −1 the defect can capture a hole from the valence-band top, which frees 2.70 eV. The atoms then move, by 1.8 amu^½ Å in mass-weighted distance, and give 0.76 eV to phonons, so the emission peaks at 1.94 eV. Of that relaxation, 0.31 eV is the correction for the cell's size, mostly for the ions' polarisation beyond it. The motion and its forces are only those within the cell. By the forces that set off that motion, the phonons' mean energy is 84 meV, and so the Huang–Rhys factor is 9.1. That makes the band 0.59 eV wide at half its height in the cold, and 0.62 eV at 300 K. The two states' parabolas cross 1.2 eV up, which is the classical barrier to capture without light. Any error in HSE06's gap passes into these energies. Stiff modes rule the phonons' mean energy, so the Huang–Rhys factor is a lower bound. This isn't the light of a transition within V's own d or f shells, which wasn't calculated. The hole is taken from its band's edge, though by this method it first traps itself in this crystal, by 0.51 eV, which would lower the zero-phonon line by as much. In our tests in GaN, this method's emission peaks were 0.15 to 0.9 eV too low.", "The charge +1 misses being stable by 0.33 eV. But its hole is taken to move with the valence-band top from r²SCAN to HSE06, which adds 0.72 eV, while those at +2 aren't, in much the same structure. So it may be stable, and its energy and levels aren't settled. Whether a charge more positive than 0 is stable isn't known, since that turns on an energy that this method can't give.", "These numbers aren't settled, and are only for information. With the Fermi level at the valence-band top, the formation energy came out at −2.20 eV at a charge of +4, −1.43 eV at +3, −0.68 eV at +2, 0.67 eV at +1 and 18.18 eV at −4. A localised carrier's energy is from an orbital of the distorted cell without it, and moves with its band edge from r²SCAN to HSE06. Counted from the valence-band top, the runs put the level (+4/+2) at 0.76 eV and the level (+2/0) at 1.02 eV.", "O₂ is taken as no richer than at 1000 K and 1 bar, and all else is at 0 K. With the Fermi level less than 0.97 eV below the conduction-band bottom its energy is below zero, so it would form until it had pushed the Fermi level back.", "The functionals r²SCAN, HSE06 and DD-RSH-CAM agree that this defect can turn negative (an acceptor level), but not on whether it can also turn positive (a donor level): in r²SCAN it is stable at a charge of 0, −1, −2 and −3; in HSE06 at +4, +2, 0, −1, −2 and −3; in DD-RSH-CAM at +4, +3, +2, 0, −1, −2 and −3. A level counts here however deep it is, and needn't dope the crystal. In r²SCAN a state at a disputed charge isn't counted, so that difference may not be real. Further charges may be stable in r²SCAN and HSE06. Of the levels that can be compared, (0/−1) differs most: r²SCAN, HSE06 and DD-RSH-CAM put it 58%, 46% and 35% of the way up their gaps, and differ by 23% of the gap. These results aren't independent: each hybrid starts from r²SCAN's structures and spins and tries no other charge, and r²SCAN takes HSE06's band edges.", "Across a series of dopants on Ta's site in this crystal, r²SCAN, HSE06 and DD-RSH-CAM mostly agree on the trend of the levels that all three give as values. Among 12 dopants, 37 pairs of those levels have the same charges and lie at least 5% of the gap apart in some functional, and all three put 31 of these pairs in the same order. That leaves out any level that one of them doesn't settle, on which they may agree less. On whether a dopant can turn positive, negative, both or neither anywhere in the gap, they agree for 11 of the 12 whose stable charges all three give."]}, "run_times": {"this_property": ["Our DFT code, r²SCAN single point (14 atoms, 60 k-points): 4 s on 4 vCPUs (AMD EPYC).", "Our DFT code, HSE06 single point with band energies (14 atoms, 36 k-points, bands at 7 k-points): 61 s on 16 vCPUs (AMD EPYC).", "Our DFT code, r²SCAN single point with band energies (14 atoms, 120 k-points, bands at 4 k-points): 8 s on 4 vCPUs (AMD EPYC).", "Our DFT code, r²SCAN DFPT Γ-point phonons, permittivity and Born charges with their ground state (14 atoms, 60 k-points, further k-points of its own for the field's response): 23 s on 16 vCPUs (AMD EPYC).", "pydefect, finite-size charge corrections, 121 runs: 1 to 5 s each on 4 vCPUs, summing to 4.4 min.", "Its runs, timed or not, include those on the perfect crystal, and any on an element, but not those behind its hull of competing phases."]}}